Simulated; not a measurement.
{"formula": "InAsO4·H2O", "space_group": "P-1", "property": "lattice thermal conductivity", "of": {"temperature_K": 600}, "method": {"name": "the phonons' Boltzmann equation with three-phonon, four-phonon and isotope scattering, and wave-like tunnelling between branches, on forces from r²SCAN", "program": "The DFT code, phono3py 4.13 and FourPhonon 1.3, with our own scripts for the force constants", "known_error": "In our tests near 300 K, some in PBEsol, crystals that were too anharmonic for this method or had imaginary modes came out at 0.3 to 4 times the measured value."}, "notes": ["Wavevectors q are in the reciprocal axes of the conventional cell.", "The remaining notes are on the crystal's structure and ground state.", "The gap in r²SCAN is typically 20 to 30% too narrow, by our tests."], "caution": "Some of these results are doubtful; see the notes after them.", "structure": {"cell": {"a": 5.522, "b": 5.707, "c": 6.715, "alpha": 98.67, "beta": 94.57, "gamma": 107.32}, "sites": [["In", "2i", 0.1328, 0.2271, 0.219], ["H", "2i", 0.3927, 0.8622, 0.2608], ["H", "2i", 0.428, 0.8834, 0.7905], ["As", "2i", 0.2367, 0.3795, 0.7432], ["O", "2i", 0.0557, 0.262, 0.5194], ["O", "2i", 0.1453, 0.1522, 0.889], ["O", "2i", 0.1831, 0.6417, 0.8548], ["O", "2i", 0.4177, 0.0416, 0.2703], ["O", "2i", 0.4459, 0.5661, 0.2607]], "relaxed_in": "r²SCAN", "starting_structure": "a measured one from the Crystallography Open Database"}, "values": {"conductivity_W_per_m_K": null}, "ground_state": {"method": "r²SCAN", "program": "dft", "energy_above_hull_meV_per_atom": 0, "magnetic_order": "none"}, "notes_on_the_results": {"notes": ["The conductivity isn't settled, since the calculation gives its phonons a mean width of 19.5% of their frequencies, counting none as over 100%, which is too wide for the method, whose limit is 8%. That width may be the method's error, since the crystal has stiff bonds, with phonons up to 3435 cm⁻¹, and where such bonds swing, as in a molecular ion, this method can overstate four-phonon scattering. Without four-phonon scattering, whose calculated rates are unsure once they are so high, the mean width would be 5.4%. The fitted force constants give no imaginary phonon.", "The solution itself came to 2.27 W/(m K), as a mean over directions. That and the figures below may be far off, and count as no values. In our tests, crystals that were too anharmonic mostly came out at 0.4 to 0.9 times their measured conductivities, but CuI at 4 times. The force constants were fitted to the forces in 142 randomly displaced supercells, with Born charges found by perturbation theory with r²SCAN.", "By direction, the solution came to 2.13 W/(m K) along a, 2.47 along b and 2.09 along c, and its principal values are 1.83, 2.01 and 2.95. The lowest lies 35° from the normal to a and b.", "The heat capacity is 3.06 MJ/(m³ K). In displacements as large as classical thermal motion's, the cubic forces are 25% of the harmonic ones. The strongest bonds set that figure, which says little of a loosely held atom. Over all the modes, most of which carry little heat, the phonons' widths are on average 19.5% of their frequencies, and would be 5.4% without four-phonon scattering. Four-phonon collisions make 37% of the scattering of those that carry the heat.", "Half of the heat is carried by phonons below 50 cm⁻¹, and nine tenths below 116, in a spectrum that reaches 3435 and whose widest gap runs from 1638 to 3349. Half is carried by free paths of over 12 nm, in modes that hold 0.64% of the heat capacity. Half is carried by phonons that are faster than 2.7 km/s, and half by those that live longer than 3.9 ps. These medians follow whichever modes still carry the heat, so more scattering can raise them.", "By frequency, in steps of 25 cm⁻¹ from zero, the shares of the heat are 12, 37, 24, 14, 3, 1, 2, 1 and 1%, with 5% above 225. By branch, counted from the lowest at each wavevector, the first 6 carry 33, 33, 16, 4, 3 and 1%, and the other 48 together 10%.", "These are the 8 modes with the largest shares of the heat on this mesh of 441 wavevectors, each with its number of equivalent wavevectors, its frequency, speed and lifetime, and their joint share: branch 2 at q = (1/9, 0, 0), ×2, 24 cm⁻¹, 3.4 km/s, 25 ps, 3.0%; branch 1 at q = (1/9, 0, 0), ×2, 16 cm⁻¹, 2.5 km/s, 42 ps, 2.8%; branch 1 at q = (0, 0, 1/7), ×2, 15 cm⁻¹, 2.2 km/s, 43 ps, 2.4%; branch 2 at q = (0, 1/7, 0), ×2, 28 cm⁻¹, 3.1 km/s, 17 ps, 2.3%; branch 2 at q = (0, 0, 1/7), ×2, 16 cm⁻¹, 2.2 km/s, 37 ps, 2.1%; branch 2 at q = (1/9, −1/7, 0), ×2, 29 cm⁻¹, 3.1 km/s, 16 ps, 2.0%; branch 3 at q = (1/9, 0, 0), ×2, 31 cm⁻¹, 4.5 km/s, 8.0 ps, 1.8%; branch 1 at q = (1/9, 0, −1/7), ×2, 26 cm⁻¹, 3.1 km/s, 15 ps, 1.5%. The modes nearest Γ also stand for the longer waves that the mesh misses, so their shares, and those of the lowest frequencies, depend on the mesh. The four-phonon rates are sampled at random, so the lifetime and share of a mode that is scattered mostly that way can be far off.", "It would be 48% higher without four-phonon scattering, the same with one isotope of each element, and the same by relaxation times. Tunnelling between modes gives 37% of it, or 0.83 W/(m K), which is left out of the shares of the heat above. Our own correction for the longest sound waves, which phono3py's mesh samples poorly, gives 10% of the conductivity. In grains of 100 nm, whose walls scatter every phonon, it is 2.01 W/(m K), or 89% as much. That includes 0.83 W/(m K) of tunnelling, which was calculated again with the walls' scattering added to the modes' widths. Of the heat in those grains, tunnelling aside, half is carried below 57 cm⁻¹ and nine tenths below 146, and the lowest three branches carry 79%. With tunnelling, the conductivity within such a grain is 1.85 W/(m K) along a, 2.23 along b and 1.86 along c. Tunnelling isn't calculated again for the mean values without four-phonon scattering and with one isotope of each element, but is held at 0.83 W/(m K).", "By the fitted force constants, the lowest optical mode at Γ is 69 cm⁻¹, with 63% of its kinetic energy on In, 19% on As and 17% on O; and the lowest mode of the waves that double the cell, at q = (0, 0, 1/2), is 39 cm⁻¹, with 52% of its kinetic energy on In, 25% on O and 22% on As. Under 40 cm⁻¹ the fit can be off by tens of cm⁻¹, and can hide a weak instability. A mode can be low because its atoms are heavy, so these shares needn't show which atom is held most loosely.", "At 600 K its phonons are strongly damped. Heat then also shifts their frequencies, which is left out, and can change the value by a third or more. The widths and the four-phonon share may be too high, and the conductivity too low, since the crystal has stiff bonds, with phonons up to 3435 cm⁻¹, and where such bonds swing, as in a molecular ion, this method can overstate four-phonon scattering. Hydrogen's zero-point motion is large, and its effect on the force constants is left out. In our test, r²SCAN gave LiH 1.5 times its measured conductivity, and NaH 3 times a pressed pellet's.", "A separate calculation of its harmonic spectrum, by frozen waves, found no imaginary mode at its own wavevectors."]}, "run_times": {"this_property": ["Drawing of randomly displaced supercells: 4 s on 4 vCPUs (AMD EPYC).", "r²SCAN single point, 106 runs: from 5 s (90 atoms, 4 k-points) to 15 s (90 atoms, 2×2×2 k-mesh) on 16 vCPUs (AMD EPYC), summing to 17 min.", "r²SCAN single point, 40 runs: from 10 s (54 atoms, 6 k-points) to 17 s (54 atoms, 2×2×2 k-mesh) on 4 vCPUs (AMD EPYC), summing to 9.6 min.", "r²SCAN DFPT permittivity and Born charges with their ground state (18 atoms, 48 k-points, further k-points of its own for the field's response): 24 s on 16 vCPUs (AMD EPYC).", "phono3py and FourPhonon, phonon Boltzmann transport with three-phonon scattering and randomly sampled four-phonon processes, after a fit of force constants to given forces (18 atoms, 441 three-phonon q-points): 11 min on 16 vCPUs (AMD EPYC).", "Together these used 8.2 vCPU-hours."]}}